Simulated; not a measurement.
{"formula": "Pt2MnIn", "space_group": "Pmmn", "property": "magnetic ground state among collinear orders", "method": {"name": "r²SCAN", "program": "dft", "known_error": "On metals of V to Ni other than oxides and halides in our tests, it told rightly whether a magnet has a net moment or is an antiferromagnet in 82 of 96, made strong magnets' net moments 14% too large on average, and gave moments to 13 of 22 that have no magnetic order. Its competing phases and elements may have used any of our builds. Put on one zero, their energies agreed within 0.13 meV per atom in nine of ten, but about one magnetic run in fifty ended in another state."}, "notes": ["The moments are spins alone, and a site's is that within a sphere whose radius is about 0.4 of its atom's shortest bond.", "The values with spin–orbit coupling rest on a further run, with no atom moved and the spins started along c. All the others leave it out.", "Plain r²SCAN's moments in the antiferromagnetic metals that we tested were about right where the measured ones are large, but 1 to 2 μB too high where those are about 2 μB or less. Plain r²SCAN also gives moments, small or large, to many metals that have no magnetic order."], "caution": "Some of these results are doubtful; see the notes after them.", "values": {"magnetic_order": "antiferromagnetic", "kind_of_order_is_decided_in_this_method": false, "net_moment_μB_per_formula_unit": 0.0, "site_moments_μB": {"Mn": [4.15, -4.15]}, "with_spin_orbit": {"sizes_of_spin_moments_μB": {"Mn": 4.13}}, "without_it_on_the_same_k_points": {"sizes_of_spin_moments_μB": {"Mn": 4.15}}, "list_of_orders": [{"order": "parallel spins", "energy_meV_per_magnetic_atom": 0}, {"order": "the ground state's order (spins opposed in half of the Mn–Mn pairs at 4.25 Å, half at 4.63 Å, all at 4.67 Å and all at 4.80 Å)", "energy_meV_per_magnetic_atom": 1.1}, {"order": "spins opposed in half of the Mn–Mn pairs at 4.25 Å, half at 4.63 Å, none at 4.67 Å and all at 4.80 Å", "energy_meV_per_magnetic_atom": 7.0}, {"order": "spins opposed in half of the Mn–Mn pairs at 4.25 Å, half at 4.63 Å, all at 4.67 Å and none at 4.80 Å", "energy_meV_per_magnetic_atom": 13.6}, {"order": "spins opposed in all of the Mn–Mn pairs at 4.25 Å, none at 4.63 Å, none at 4.67 Å and all at 4.80 Å", "energy_meV_per_magnetic_atom": 25}]}, "structure": {"origin_choice": 2, "cell": {"a": 4.698, "b": 5.792, "c": 4.787}, "sites": [["Pt", "4e", 0.25, 0.5001, 0.2079], ["Mn", "2a", 0.25, 0.25, 0.7203], ["In", "2b", 0.25, 0.75, 0.7061]], "relaxed_in": "r²SCAN", "starting_structure": "a calculated one from the Alexandria database"}, "ground_state": {"method": "r²SCAN", "program": "dft", "energy_above_hull_meV_per_atom": 70}, "notes_on_the_results": {"notes": ["By their coarse meshes of k-points, the list's energies can be several meV off.", "The magnetic order is undecided, since the lowest states are too close to rank with confidence. One of them has a net moment of 4.4 μB per formula unit, and the values are for another. Spins are opposed in half of the Mn–Mn pairs at 4.28 Å and in half at 4.59 Å. The spins form (111) layers 1.3 to 1.6 Å apart, two up and two down.", "This is the lowest state found from 11 collinear starts. The list's distances and energies, per Mn, are from rougher runs with fewer k-points, on the structure relaxed from parallel spins. With the two compared states relaxed and with the full k-points, this state lies 0.6 meV per Mn below parallel spins. The list leaves out further states, from +22 up."]}}